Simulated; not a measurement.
{"property": "formation energy and charge levels of a defect in a 2D semiconductor or insulator", "host": "monolayer WS₂ (2H)", "formula": "WS2", "defect": "K on a site of S", "symbol": "K_S", "series": ["Atoms on a site of S, in monolayer WS₂, with what is put in changing", "Monolayers with K on the site of an anion, with the host changing"], "method": "Plane-wave PAW DFT in our DFT code, on a free-standing monolayer that repeats only in its plane, with no symmetry and no vibrations. r²SCAN+rVV10 made 67 rough relaxations in a cell of 48 sites at one k-point, from different sites, remade bonds, random moves and net spins, and from the lowest neutral shapes among 120 relaxations in a learned potential. The search had no starts from the learned potential PET-MAD. In 3,051 other cases its starts gave a neutral form over 0.1 eV (4% of a typical gap) below the other first starts' in 1.0%, and such a form of another defect in 2.4%. That test covered only neutral states. r²SCAN+rVV10 relaxed the lowest few at each charge in the main cell of 108 sites at Γ, and HSE06, which has no dispersion here, relaxed the lowest few of those, and each charge's shape at the next. r²SCAN+rVV10 also tried HSE06's lowest. rev-vdW-DF2 relaxed only r²SCAN+rVV10's lowest, or failing that HSE06's. Each of these three functionals has its own lattice, which is held. Forces were brought under 0.025 eV/Å. The charges from −2 to +2 were tried. The screened hybrid is a single point on HSE06's structure. It is r²SCAN with a share of exact exchange that follows the sheet's calculated screening, from 7% at short range to 100% at long range. Spin–orbit coupling is only in the values that name it, which are single points with any moment along the normal. Each listed charge's lowest state in the main cell was tested by our DFT code's search for lower electronic states. A charged cell is corrected to a lone defect by our own form of the dielectric-slab correction (after Komsa and others, Phys. Rev. X 4, 031044), with r²SCAN+rVV10's static polarisabilities and the far atoms' potentials.", "lab_check_and_known_error": "This kind missed its lab check for levels, sites and ionisation energies, and passed it for the type of doping. The levels were measured by tunnelling in Mo and W dichalcogenides on substrates, while these sheets are free, and are themselves uncertain by 0.1 to 0.35 eV. With spin–orbit shifts added, HSE06's one-electron levels missed 21 measured depths by 0.30 eV on average (14% of the gap, against a mark of 10%), mostly by being shallower, and ordered 87% of clearly different pairs rightly. Its charge transition levels missed 12 by 0.29 eV (15%), the screened hybrid's by 0.27 (14%), and both ordered only 55% rightly. HSE06 had the measured type of doping in 24 of 26 cases, and the site, shape or spin in 10 of 14, some of them measured on thicker crystals, and two hosts' ionisation energies missed by 3% on average. Before doubtful measurements were set aside those were 25 of 29, 10 of 15 and, for three hosts, 6%. No formation energy was checked against a measurement. In r²SCAN+rVV10, and mostly in Mo and W dichalcogenides, a cell about twice as large moved formation energies and levels by 0.02 eV on average (under 1% of the mean energy or gap), though a shallow carrier's can move by 0.2. In that functional VASP repeated 49 formation energies to 0.02 eV on average (0.7% of their mean size), and 99 levels to under 0.01 eV (0.3% of the gap). In 59 cases from across this kind, a search with three times the starts found an HSE06 state that was over 0.1 eV lower (4% of a typical gap) at 10 of 195 charges, by up to 0.85 eV, though at none in a Mo or W dichalcogenide.", "definitions": "A defect counts as named while its guests stay near their sites and no other atom leaves its own by most of a bond. Other defects of the same atoms, such as swaps, weren't searched in full. Charge transition levels are thermodynamic, between the lowest shapes and spins found at each charge, and include the weakly screened energy of charging a sheet in vacuum. Of the band gaps, only the screened hybrid's and G₀W₀'s have that energy too, so a level just beyond another method's edge (a negative depth) can be inside a free sheet's gap. The screened hybrid's depths can be a few tenths of an eV too large, as its gap is mostly wider than G₀W₀'s and lacks spin–orbit coupling. A substrate or a dielectric would narrow the gap, and make donors and acceptors shallower. A carrier spreads over the cell if its mean weight on the outer half of the atoms is over 60% of that on all. A charge that is only such a carrier isn't counted, and a method that doesn't hold a charge has no value for its levels. A defect that is positive at mid-gap acts as a donor, and one that is negative as an acceptor, while a neutral one may still be a deep trap. There two charges are given where a level lies within 0.1 eV, and a neutral defect's spread carrier counts as given up. The screening length is 2π times the in-plane polarisability. One-electron levels are Kohn–Sham eigenvalues above that method's valence band, aligned by the far atoms with no charge correction. They're among the ten bands on either side of the last filled one, less those that spread over the cell. Without spin or spin–orbit coupling each holds two electrons. HSE06's solid reservoirs have r²SCAN+rVV10's cells, which are scaled to its own minimum unless they hold layers, chains or molecules. In a limit that is rich in one of the host's elements, the monolayer sets the other's, and no further compound is considered. A method in which the monolayer is unstable against its elements has no such limits. Heights count from the bent sheet, and nearest atoms are in Å from the defect's middle, with z along the normal. Moments are Hirshfeld's. A small v is a vacancy.", "notes": ["At the charge +2, r²SCAN+rVV10 didn't hold a further hole at the defect.", "In HSE06 the level to the charge -2 lies well inside the conduction band, and isn't listed."], "host_values": {"lattice_constants_Å": {"HSE06": [3.159], "r²SCAN+rVV10": [3.17], "rev-vdW-DF2": [3.173]}, "bonds_in_HSE06_Å": {"W–S": [2.4]}, "band_gap_eV": {"HSE06": 2.36, "screened hybrid": 2.93, "r²SCAN+rVV10": 1.97, "rev-vdW-DF2": 1.86, "r²SCAN+rVV10 with spin–orbit coupling": 1.71, "G₀W₀ from r²SCAN, on HSE06's structure": 2.7}, "valence_band_from_the_vacuum_eV": {"HSE06": -6.11, "screened hybrid": -6.43, "r²SCAN+rVV10": -5.95, "rev-vdW-DF2": -5.93, "r²SCAN+rVV10 with spin–orbit coupling": -5.72}, "static_screening_length_in_r²SCAN+rVV10_Å": 37.7, "formation_energy_eV_per_formula_unit": {"HSE06": -2.74, "r²SCAN+rVV10": -2.55, "rev-vdW-DF2": -2.49}}, "formation_energy_when_neutral_eV": {"from bcc K and α-S": {"HSE06": 1.58, "r²SCAN+rVV10": 1.36, "rev-vdW-DF2": 1.46}, "on the two limits": "They are lower bounds, since a guest's own compounds with the host's elements may form first, which can raise them by several eV.", "W-rich, with K from bcc K": {"HSE06": 0.21, "r²SCAN+rVV10": 0.08, "rev-vdW-DF2": 0.21}, "S-rich, with K from bcc K": {"HSE06": 1.58, "r²SCAN+rVV10": 1.36, "rev-vdW-DF2": 1.46}}, "charge_with_the_Fermi_level_at_mid_gap": {"HSE06": "0", "screened hybrid": "0", "r²SCAN+rVV10": "0", "rev-vdW-DF2": "0"}, "charges_stable_within_the_gap": {"HSE06": [1, 0, -1], "screened hybrid": [1, 0, -1]}, "charge_transition_levels": [{"transition": "(+1/0)", "from_the_vacuum_eV": {"HSE06": -5.1, "screened hybrid": -5.14, "r²SCAN+rVV10": -5.13, "rev-vdW-DF2": -5.15, "r²SCAN+rVV10 with spin–orbit coupling": -5.13}, "above_the_valence_band_eV": {"HSE06": 1.02, "screened hybrid": 1.29, "r²SCAN+rVV10": 0.82, "rev-vdW-DF2": 0.77, "r²SCAN+rVV10 with spin–orbit coupling": 0.59}, "below_the_conduction_band_eV": {"HSE06": 1.35, "screened hybrid": 1.64, "r²SCAN+rVV10": 1.16, "rev-vdW-DF2": 1.09, "r²SCAN+rVV10 with spin–orbit coupling": 1.12}}, {"transition": "(0/-1)", "from_the_vacuum_eV": {"HSE06": -3.94, "screened hybrid": -3.97, "r²SCAN+rVV10": -3.98, "rev-vdW-DF2": -4.01, "r²SCAN+rVV10 with spin–orbit coupling": -3.96}, "above_the_valence_band_eV": {"HSE06": 2.17, "screened hybrid": 2.46, "r²SCAN+rVV10": 1.97, "rev-vdW-DF2": 1.92, "r²SCAN+rVV10 with spin–orbit coupling": 1.77}, "below_the_conduction_band_eV": {"HSE06": 0.19, "screened hybrid": 0.47, "r²SCAN+rVV10": 0.0, "rev-vdW-DF2": -0.05, "r²SCAN+rVV10 with spin–orbit coupling": -0.05}}], "agreement_of_the_methods": "HSE06, r²SCAN+rVV10 and rev-vdW-DF2 agree on the sign of the formation energy from the elements, and span 0.22 eV, or 14% of the largest. HSE06, screened hybrid, r²SCAN+rVV10 and rev-vdW-DF2 agree on its charge at mid-gap. From the vacuum, the 4 functionals' (+1/0) levels span 0.05 eV, or 2% of HSE06's gap. From the vacuum, the 4 functionals' (0/-1) levels span 0.07 eV, or 3% of HSE06's gap.", "states": [{"charge": 1, "method": "HSE06", "net_spin_μB": 0, "structure": "One K lies 1.93 Å outwards from a site of S, with 6 S at 3.62 Å and 3 W at 3.95 Å.", "Bader_charges_e": ["K +0.91"], "one_electron_levels_in_the_gap_eV": {"HSE06": ["1.73 (×2): empty, 67% on W, 32% on S"], "r²SCAN+rVV10 with spin–orbit coupling": ["0.99 (×2): empty", "1.18 (×2): empty"]}, "charge_correction_eV": 1.04, "nearest_atoms": ["K 0.00 0.00 3.42", "W -1.51 0.87 -0.12", "W 1.51 0.87 -0.12", "W 0.00 -1.75 -0.12", "S -1.53 2.65 1.49", "S 1.53 -2.65 1.49", "S 3.06 0.00 1.49", "S 1.53 2.65 1.49", "S -3.06 0.00 1.49", "S -1.54 -2.65 1.49", "S 0.00 0.00 -1.72"]}, {"charge": 0, "method": "HSE06", "net_spin_μB": 1, "structure": "One K lies 1.70 Å outwards and 0.10 Å sideways from a site of S, with 6 S at 3.42 (×2), 3.50, 3.54 (×2) and 3.57 Å and 3 W at 3.75 (×2) and 3.77 Å.", "largest_moments_μB": ["W 0.43", "W 0.39"], "Bader_charges_e": ["K +0.88"], "one_electron_levels_in_the_gap_eV": {"HSE06": ["1.04: up, filled, 68% on W, 31% on S", "2.10: up, empty, 69% on W, 29% on S", "2.15: down, empty, 65% on W, 33% on S", "2.18: down, empty, 69% on W, 30% on S"], "r²SCAN+rVV10 with spin–orbit coupling": ["0.86: filled", "1.40: empty", "1.45: empty", "1.59: empty"]}, "nearest_atoms": ["K 0.01 0.05 3.18", "W -0.02 -1.76 -0.11", "W -1.59 0.79 -0.15", "W 1.56 0.81 -0.16", "S 1.53 -2.67 1.49", "S -1.56 2.58 1.47", "S -1.56 -2.68 1.49", "S 1.53 2.58 1.47", "S 3.08 -0.05 1.49", "S -3.11 -0.06 1.49", "S -0.01 -0.03 -1.73"]}, {"charge": -1, "method": "HSE06", "net_spin_μB": 2, "structure": "One K lies 1.50 Å outwards from a site of S, with 6 S at 3.41 Å and 3 W at 3.61 Å.", "largest_moments_μB": ["W 0.54", "W 0.54", "W 0.54"], "Bader_charges_e": ["K +0.85"], "one_electron_levels_in_the_gap_eV": {"HSE06": ["1.38 (×2): up, filled, 69% on W, 29% on S", "0.02: down, filled, 56% on W, 43% on S", "0.27: down, filled, 66% on W, 27% on S, 6% on K"], "r²SCAN+rVV10 with spin–orbit coupling": ["0.03: filled", "1.13: filled", "1.30: filled"]}, "charge_correction_eV": 0.61, "nearest_atoms": ["K 0.00 0.00 2.98", "W 0.00 -1.79 -0.16", "W -1.55 0.90 -0.16", "W 1.55 0.90 -0.16", "S 1.53 -2.66 1.48", "S 1.53 2.66 1.48", "S -3.07 0.00 1.48", "S -1.54 2.66 1.48", "S 3.07 0.00 1.48", "S -1.53 -2.66 1.48", "S 0.00 0.00 -1.72"], "next_states_found": [{"higher_by_eV": {"HSE06": 0.07}, "net_spin_μB": 0, "structure": "One K lies 1.54 Å outwards and 0.15 Å sideways from a site of S, with 6 S at 3.32, 3.34, 3.38 (×2) and 3.56 (×2) Å and 3 W at 3.62 (×2) and 3.64 Å."}]}], "run_times": ["r²SCAN+rVV10 single point in our DFT code (48 atoms): 13 s on 4 vCPUs (AMD EPYC).", "r²SCAN+rVV10 rough relaxations of the search, up to eight in turn, in our DFT code, 19 runs (48 atoms): 44 to 7,730 s each on 4 vCPUs (AMD EPYC, AMD EPYC 9755).", "relaxations with a learned potential, and not DFT (48 atoms): 3 s on one shared H100.", "r²SCAN+rVV10 single point in our DFT code, 6 runs (108 atoms): 21 to 109 s each on 16 vCPUs (AMD EPYC, AMD EPYC 9755, Intel Xeon 6975P-C).", "r²SCAN+rVV10 relaxation in our DFT code, 7 runs (108 atoms): 80 to 1,144 s each on 16 vCPUs (AMD EPYC 9755).", "HSE06 single point in our DFT code (108 atoms): 15 s on one H200.", "HSE06 relaxation in our DFT code, 10 runs (108 atoms): 12 to 66 s each on one H100.", "HSE06 search for a lower electronic state in our DFT code, 5 runs (108 atoms): 30 to 61 s each on one H100.", "r²SCAN+rVV10 search for a lower electronic state in our DFT code, 5 runs (108 atoms): 296 to 487 s each on 16 vCPUs (AMD EPYC 9755).", "screened hybrid single point in our DFT code (108 atoms): 20 s on one H200.", "screened hybrid single point with a search for a lower electronic state in our DFT code, 4 runs (108 atoms): 31 to 92 s each on one H100.", "rev-vdW-DF2 single point in our DFT code (108 atoms): 19 s on 16 vCPUs (AMD EPYC).", "rev-vdW-DF2 relaxation with a search for a lower electronic state in our DFT code, 4 runs (108 atoms): 72 to 234 s each on 16 vCPUs (AMD EPYC 9755).", "r²SCAN+rVV10 spin–orbit single point in our DFT code (108 atoms): 9 s on one H200.", "r²SCAN+rVV10 spin–orbit single point with a search for a lower electronic state in our DFT code, 4 runs (108 atoms): 15 to 36 s each on one H100."]}